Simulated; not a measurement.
{"film": "amorphous In–Ga–Zn oxide (In:Ga:Zn = 2:2:1)", "defect": "one added H", "series": "Added H atoms in amorphous In–Ga–Zn oxide (In:Ga:Zn = 2:2:1), from site to site", "method": "Plane-wave PAW DFT in our DFT code, at the one k-point (¼, ¼, ¼) and at the film's own fixed lattice. r²SCAN found the structures, with the middle of a smooth cutoff at 330 eV in the searches and then at 540 eV. HSE06, DD-PBE0 and HISS are single points at those structures, at 510 eV. DD-PBE0 has 1/ε∞ = 0.278 of exact exchange, by the film's calculated ε∞, and HISS is a double range-separated hybrid. An even number of electrons was relaxed without spin, and then tested for a lower magnetic state in r²SCAN, but in the hybrids only at saddles with a narrow gap. \"HSE06, relaxed\" is no single point, but has each structure converged again in HSE06. At each charge DFT relaxed starting structures about the site, and for a full shell that stayed there a learned potential proposed more. The lowest form at the site was taken, which needn't be the lowest in the cell. Where hops were searched, it then settled, step by step, into any lower minimum that it reaches with its electrons kept, either over less than 0.2 eV or, if that minimum is no hop away, by a way no higher than its lowest hop. Values are for the settled form unless they say otherwise. H was searched throughout one sphere, of radius 3.5 Å about an O, so its forms lie at different places. At +1 it's a hydroxyl. At −1 it was searched as H⁻ on metal, and separately as a hydroxyl beside two electrons that metals trap within 4.2 Å of the H, and a level takes the lower of those in each method unless it says otherwise. That second search mostly began by drawing two metals together as the O between them made way. It had no learned potential, hops or settling, so how fast its form arises is unknown, and charge 0 wasn't started from it. A formation energy has the Fermi level at the conduction edge, counts O from ½O₂ and H from ½H₂ at rest, and has Kumagai and Oba's correction for a charge's images. A level (q/q′) is the Fermi level at which those charges tie. Levels are counted from the same method's conduction edge in the perfect cell, with its atoms at rest, so a negative one is in the gap and a positive one in the band. That edge is at Γ, from a 2×2×2 mesh. Electrons that spread over more than a quarter of the atoms are the band's, and give no value. Atoms' shares and charges, lengths and harmonic wavenumbers are r²SCAN's. A free energy adds the ideal gas and three modes for each atom that comes or goes, and no other change in the film's vibrations or edges. To see whether the glass itself had relaxed, each full shell's form was undone, with any missing O put back in the best of up to 25 holes. A form one hop away wasn't, and may include such a gain. It's the end of one of the lowest few hops, and others may end lower. In, Ga and Zn count as bonded to O within 2.65, 2.35 and 2.5 Å, and to H within 2.45, 2.2 and 2.25. A bond to O is broken or made if it passes that by 0.15 Å on both sides. Coordinates are in Å from the O, the vacant site, the H or the middle of two H.", "film's_making": "The film is modelled by 8 cubic, periodic and stoichiometric cells of 168 atoms, with no surface and no hydrogen of their own. A learned potential cooled each from a melt, at 10 K/ps from 1,900 to 700 K, at no pressure. r²SCAN relaxed the cells to zero pressure, though a cube keeps a shear stress of about 1 GPa, and aged them: it put a vacancy (neutral, and +2) or a proton at each O, or a hydride beside each metal atom, relaxed, undid that and relaxed again, and kept any form that was over 0.04 eV lower with no O–O or metal–metal bond. A wider search can still find lower ones. A sputtered or ALD film isn't made so, and its structure may differ.", "known_errors": "At 34 sites r²SCAN's search was repeated with twice the effort and another seed. Of their 60 forms, 49 kept their energy within 0.05 eV. Seven came out lower, by up to 0.4 eV (about 30% of r²SCAN's gap), and four higher, by up to 0.75. Forms in five compositions were relaxed again in cells eight times as large, in r²SCAN at the lower cutoff and with no new search. Some bare vacancies then gave their electrons to the band, and fell by 0.4 to 1.5 eV (30% of r²SCAN's gap or more), so the small cell can hold forms that a film wouldn't. They were all three neutral ones whose filled level lay within 0.3 eV of the conduction edge, three of 13 from there to 0.7, and seven of nine at +1 within 0.6, but none of 13 deeper forms. With electrons kept at the defect, 39 levels moved by 0.05 eV (root mean square; 4% of that gap), and 81 formation energies by 0.06, but 20 others, in which more than five atoms move over 0.5 Å, by 0.18 (15%). At the same structures, 16 r²SCAN levels differed in VASP by 0.04 eV, and 40 formation energies by 0.07 (root mean squares; 3 and 5% of the gap). From each method's conduction edge, 29 levels lay on average 0.57 eV higher in r²SCAN than in the RPA with G₀W₀'s edge, and 0.40 higher in HSE06 (19 and 14% of G₀W₀'s gap). DD-PBE0's and HISS's differed from the RPA's by 2 and 5% of it (root mean squares), though their gaps are 17% wider. Those tests were made before the hydroxyl was searched at −1. With about twice the starts its energy stayed within 0.05 eV at 17 of 24 sites, fell at six, by up to 0.3 eV (about 25% of r²SCAN's gap), and rose at one, by 0.4. A site then also starts from the whole cell's other minima, which lowered about one in eight, by a median of 0.3 eV and up to 1.2. Others may be missed by as much. In cells eight times as large, 20 forms with two electrons trapped beside one H were relaxed again too. Five of the nine whose filled level lay over r²SCAN's conduction edge or within 0.3 eV of it gave them to the band, but none of 11 deeper ones. With their electrons kept, their levels moved by 0.05 eV (root mean square; 3% of r²SCAN's gap). With the hydroxyl, 13 r²SCAN levels differed in VASP by 0.02 eV (2% of the gap), and 11 lay on average 0.57 eV over the RPA's, HSE06's 0.36 over, DD-PBE0's 0.04 under and HISS's 0.06 over (19, 12, 1 and 2% of G₀W₀'s gap). The correction for images puts its whole charge at the H, which by a model of two point charges lowers its level by about 0.02 eV.", "lab_check": "We found no measured thermodynamic level or formation energy of this defect in an amorphous film, so those and their trends with composition are unchecked. r²SCAN and HSE06 make H a shallow donor in crystalline ZnO, In₂O₃ and β-Ga₂O₃, as H or muonium is observed to be, while DD-PBE0 and HISS put its (+1/−1) level 0.3 eV under β-Ga₂O₃'s conduction edge. In dense amorphous InGaZnO₄ each method makes the lowest H⁺ stabler than the lowest H⁻ up to the conduction edge, in all eight cells, and in HSE06 no neutral atom was stable at any of 58 sites, as measured carriers and muons imply. A hydroxyl beside two trapped electrons, which was searched after that check, is stabler than the cell's lowest H⁺ at the edge in one of them in DD-PBE0 and HISS, and in none in r²SCAN or HSE06. With no bar set, H⁻'s filled level there (at the 50 or so sites where it stood out from the valence band) was on average 27% shallower in HSE06 than a measured state that grows with H but may be OH's, and 3 to 6% deeper in HISS and DD-PBE0. Five of hydrogen's harmonic wavenumbers in crystalline ZnO and In₂O₃ were 5.3% from measured ones in r²SCAN (root mean square, with the stretches' anharmonicity taken out), which just misses our bar of 5%. HSE06's gap of amorphous InGaZnO₄ is 21% under measured ones, and DD-PBE0's and HISS's are 8 to 9% over.", "cell": {"atoms": "In28 Ga28 Zn14 O98", "side_Å": 13.07, "film's_density_g/cm³": 5.88}, "site": "cell 4, site 126, an O that was chosen at random, apart from its cell's others", "cell's_gap_eV": {"r²SCAN": 1.61, "HSE06": 2.73, "DD-PBE0": 3.7, "HISS": 3.65, "HSE06, relaxed": 2.79}, "calculated_static_permittivity_in_the_correction": 12.5, "charges": [{"charge": "+1", "starting_structures": "53, of which 9 went to another place or bonding", "hydrogen_is": "a hydroxyl", "hydrogen": [{"nearest_O_Å": 0.979, "next_O_Å": 2.12, "between_those_O_Å": 3.08, "nearest_O's_metals": "Ga at 2.02 Å (5 O), Zn at 2.07 Å (4 O), In at 2.48 Å (6 O)", "Bader_charge_e": 0.59}], "from_the_chosen_site_Å": 3.01, "film's_change": {"furthest_move": "O by 0.37 Å"}, "atoms_within_3.5_Å_xyz": "H 0.00 0.00 0.00; O -0.85 0.01 -0.49; O 1.72 -0.48 1.13; Ga -0.98 -1.76 -1.46; Zn -1.34 1.90 -1.16; In -2.43 -0.13 1.42; In 2.16 -1.79 -0.40; O -0.78 -0.09 2.81; O -1.87 -2.27 0.46; In 2.27 1.58 1.26; O 0.45 -2.83 -1.01; Zn 0.78 -1.38 2.71; O 2.48 1.82 -0.81; O -2.33 2.36 0.48; O 0.65 2.89 1.58; O -0.48 -1.08 -3.19", "H's_wavenumbers_cm⁻¹": [3488, 1042, 725], "formation_energy_eV": {"r²SCAN": -0.86, "HSE06": -0.65, "DD-PBE0": -0.25, "HISS": -0.32, "HSE06, relaxed": -0.61}, "of_which_the_images'_correction_in_r²SCAN_eV": 0.12, "to_add_for_a_free_energy_eV": {"for its H, against 0.05 bar of H₂": {"100 °C": 0.44, "250 °C": 0.57}}}, {"charge": "0", "searched_without": "any start from the hydroxyl beside trapped electrons, which with one electron may be a form too, and the lowest", "starting_structures": "2, of which 1 trapped their charge elsewhere in the film and 1 gave electrons to the conduction band", "no_form": "r²SCAN found none here, and the hybrids weren't tried."}, {"charge": "−1", "searched_as": "H⁻ on metal", "starting_structures": "45, of which 10 went to another place or bonding and 7 gave electrons to the conduction band", "hydrogen_is": "H on metal", "hydrogen": [{"nearest_O_Å": 2.754, "its_metals": "In at 1.75 Å (3 O)", "Bader_charge_e": -0.38}], "from_the_chosen_site_Å": 2.9, "film's_change": {"furthest_move": "In by 1.64 Å", "move_over_0.5_Å": "1 In", "bonds_broken": "2 In–O"}, "atoms_within_3.5_Å_xyz": "H 0.00 0.00 0.00; In -1.47 -0.67 -0.66; O -0.57 -2.35 1.31; O -1.22 0.98 2.55; O -1.88 0.59 -2.30; In -0.14 3.09 -0.44; O -0.86 -2.10 -2.17; In -0.28 -1.05 2.98; O -2.02 2.49 0.14; O 0.86 0.22 -3.14; O 0.95 2.92 1.33; Ga 1.12 -3.06 0.95; O 1.40 0.21 3.09; O -3.30 -1.01 0.29; O 1.48 2.65 -1.71", "H's_wavenumbers_cm⁻¹": [1660, 596, 494], "highest_filled_Kohn–Sham_level_with_over_8%_on_H,_where_near_or_over_the_valence_edge_eV": {"HSE06": -2.49, "DD-PBE0": -3.45, "HISS": -3.38, "HSE06, relaxed": -2.55}, "formation_energy_eV": {"r²SCAN": 0.9, "HSE06": 0.73, "DD-PBE0": 0.32, "HISS": 0.41, "HSE06, relaxed": 0.68}, "of_which_the_images'_correction_in_r²SCAN_eV": 0.09, "a_lower_form_one_hop_away": {"hop": "from H on metal to a hydroxyl", "barrier_in_r²SCAN_eV": 1.45, "formation_energy_eV": {"r²SCAN": 0.54, "HSE06": 0.42, "DD-PBE0": 0.09, "HISS": 0.39, "HSE06, relaxed": 0.36}}, "to_add_for_a_free_energy_eV": {"for its H, against 0.05 bar of H₂": {"100 °C": 0.28, "250 °C": 0.4}}}, {"charge": "−1", "searched_as": "a hydroxyl beside two trapped electrons", "starting_structures": "102, of which 42 gave electrons to the conduction band, 3 trapped their charge elsewhere in the film and 24 went to another place or bonding. The structure given was relaxed from a minimum of another search in this cell", "hydrogen_is": "a hydroxyl", "hydrogen": [{"nearest_O_Å": 0.967, "next_O_Å": 2.44, "between_those_O_Å": 3.36, "nearest_O's_metals": "Ga at 1.88 Å (4 O), In at 2.15 Å (6 O)", "Bader_charge_e": 0.61}], "trapped_electrons": {"of_the_highest_filled_level": "In with 3 O has 27% (and gains 0.85 e), In with 5 O has 9% (and gains 0.24 e)", "closest_of_those_metals": "In–In at 2.85 Å, against 3.36 in the perfect film"}, "from_the_chosen_site_Å": 3.21, "film's_change": {"furthest_move": "O by 2.03 Å", "move_over_0.5_Å": "3 O, 2 Ga, 1 Zn and 1 In", "bonds_broken": "4 In–O, 1 Ga–O and 2 Zn–O", "bonds_made": "1 In–O, 2 Ga–O and 2 Zn–O"}, "atoms_within_3.5_Å_xyz": "H 0.00 0.00 0.00; O 0.82 -0.09 0.51; O -2.36 0.42 -0.49; Ga 2.17 -1.39 0.34; In 0.89 0.57 2.56; O 0.01 -0.51 -2.95; In -0.92 -2.69 1.07; In -1.73 0.64 -2.44; In -2.82 -0.60 1.41; O -1.16 0.21 3.00; O -0.21 2.57 2.03; O -1.15 -2.82 -1.33; O 1.38 -3.05 0.51", "H's_wavenumbers_cm⁻¹": [3713, 858, 514], "trapped_electrons'_Kohn–Sham_level_eV": {"r²SCAN": -0.79, "HSE06": -1.44, "DD-PBE0": -2.3, "HISS": -1.96, "HSE06, relaxed": -1.52}, "formation_energy_eV": {"r²SCAN": -0.18, "HSE06": -0.31, "DD-PBE0": -0.67, "HISS": -0.35, "HSE06, relaxed": -0.34}, "of_which_the_images'_correction_in_r²SCAN_eV": 0.04, "relaxed_at_+1,_in_r²SCAN_at_the_lower_cutoff": {"over_the_form_given_at_+1_eV": 1.45, "film's_furthest_atom_from_its_first_place_Å": 1.46}}], "level_(+1/−1)_from_the_conduction_edge_eV": {"r²SCAN": 0.34, "HSE06": 0.17, "DD-PBE0": -0.21, "HISS": -0.02, "HSE06, relaxed": 0.14}, "that_level_with_each_form_at_−1_eV": {"searched as H⁻ on metal": {"r²SCAN": 0.88, "HSE06": 0.69, "DD-PBE0": 0.29, "HISS": 0.37, "HSE06, relaxed": 0.65}, "searched as a hydroxyl beside two trapped electrons": {"r²SCAN": 0.34, "HSE06": 0.17, "DD-PBE0": -0.21, "HISS": -0.02, "HSE06, relaxed": 0.14}}, "that_level_with_the_lower_forms_one_hop_away_eV": {"r²SCAN": 0.34, "HSE06": 0.17, "DD-PBE0": -0.21, "HISS": -0.02, "HSE06, relaxed": 0.14}, "stable_charge_at_the_conduction_edge,_before_any_hop": {"r²SCAN": "+1", "HSE06": "+1", "DD-PBE0": "−1", "HISS": "−1", "HSE06, relaxed": "+1"}, "those_methods_agree_on_it": false, "notes": ["In the first form at −1, the film doesn't go back once the defect is undone, but in r²SCAN stays 0.27 eV over where it began.", "In the second form at −1, the film doesn't go back once the defect is undone, but in r²SCAN stays 0.36 eV over where it began."], "note_on_the_runs": "A run of rough relaxations has up to four, with the time of all and the steps of the longest.", "run_times": ["rough r²SCAN relaxations of a search, in our DFT code, 31 runs (168 to 169 atoms): 49 to 524 s each on 8 vCPUs (AMD EPYC, Intel Xeon).", "relaxations with a learned potential, and not DFT, 2 runs (169 atoms): 6 to 8 s each on one shared H100.", "r²SCAN relaxation and single point, in our DFT code, 5 runs (168 to 169 atoms): 189 to 297 s each on 8 vCPUs (AMD EPYC).", "single points in HSE06, DD-PBE0, HISS, with the search for lower states, in our DFT code, 3 runs (168 to 169 atoms): 38 to 63 s each on one H200.", "HSE06 relaxation and single point, in our DFT code, 3 runs (168 to 169 atoms): 23 to 26 s each on one H200.", "r²SCAN force constants by finite differences, in our DFT code, 3 runs (169 atoms): 283 to 467 s each on 8 vCPUs (AMD EPYC).", "the molecule H₂ in each method, in our DFT code (2 atoms): 50 s on one H200.", "rough r²SCAN relaxations of a search, in our DFT code, 29 runs (168 to 169 atoms): 127 to 3,582 s each on 4 vCPUs (AMD EPYC, Intel Xeon).", "single points in HSE06, DD-PBE0, HISS, with the search for lower states, in our DFT code (169 atoms): 42 s on one H100.", "HSE06 relaxation and single point, in our DFT code (169 atoms): 34 s on one H100.", "r²SCAN relaxation and single point, in our DFT code (168 atoms): 19 s on one H200.", "single points in r²SCAN, HSE06, DD-PBE0, HISS, with the search for lower states, in our DFT code (168 atoms): 133 s on one H200.", "single points in HSE06, with the search for lower states, in our DFT code (168 atoms): 43 s on one H200."]}